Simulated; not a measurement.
{"formula": "CuFeCrO4", "space_group": "P4_122", "property": "band gap", "method": {"name": "HSE06, without phonons or spin–orbit coupling", "program": "dft", "known_error": "In our tests on 44 magnetic insulators of 3d metals, HSE06 missed the measured gap, mostly an edge of absorption, by 0.7 eV on average, and was usually too wide."}, "notes": ["The least direct gap is taken within one spin.", "HSE06 can hold up moments and open a false gap in a compound that is really a metal, as many with one d electron or a mixed valence are.", "Excitations within a partly filled d shell can absorb light far below this gap.", "The remaining notes are on the crystal's structure and ground state.", "r²SCAN binds monovalent Cu in oxides too weakly against divalent Cu and the metal, by about 0.1 eV for each Cu atom in our test against measurement. So it makes Cu₂O unstable against CuO and Cu, though the real one is stable.", "r²SCAN+U can choose the wrong magnetic order, or give one to a crystal that really has none."], "values": {"band_gap_eV": 3.15, "gap_type": "indirect", "valence_top_at": "A", "conduction_bottom_at": "M", "least_direct_gap_eV": 3.18, "least_direct_gap_at": "M", "sizes_of_the_largest_moments_within_atomic_spheres_μB": {"Fe": 3.78, "Cr": 2.37, "Cu": 0.73, "O": 0.1}}, "structure": {"cell": {"a": 5.796, "c": 8.633}, "sites": [["Cu", "4a", 0, 0.246, 0], ["Fe", "4c", 0.252, 0.252, 0.375], ["Cr", "4b", 0.5, 0.2459, 0], ["O", "8d", 0.0204, 0.254, 0.7397], ["O", "8d", 0.2543, 0.4851, 0.9856]], "relaxed_in": "r²SCAN+U (U = 2.5 eV on Fe and 1 eV on Cr)", "starting_structure": "a calculated one from the Open Quantum Materials Database"}, "ground_state": {"method": "r²SCAN+U", "program": "dft", "energy_above_hull_meV_per_atom": 39, "band_gap_eV": 0.51, "magnetic_order": "ferrimagnetic"}, "notes_on_the_results": {"notes": ["Both edges belong to the majority spin."]}, "run_times": {"this_property": ["HSE06 single point (28 atoms, 32 k-points, spin-polarised): 1.7 min on 16 vCPUs (Intel Xeon)."]}}